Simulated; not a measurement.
{"fragment": "I", "formula": "I", "covered_by": "CH2CHCH2*, 3 in the cell, or 3.0 a nm²", "face": "Rh(111)", "about": "Part of a network of reactions for the thermal atomic layer deposition of Rh on itself. The slab was cut from the crystal at rev-vdW-DF2's lattice (a = 3.811 Å), and is 6.6 Å thick, with its lowest 50% of atoms held. In rev-vdW-DF2's tests of this slab with Cl, CO and an adatom, a finer k-mesh than the energies' moved an energy of adsorption by up to 0.01 eV (0.6%), a wider cell (where the site was the same) by 0.04 eV (2.1%), and more held layers by 0.06 eV (3.0%), where the percentages are of those energies' mean size. The clean slab has no moment in rev-vdW-DF2, but r²SCAN+rVV10 has a magnetic state that is 3 meV an atom lower, which isn't used.", "method": "Plane-wave PAW DFT in our DFT code. rev-vdW-DF2 made the structures and vibrations, from starts that learned potentials proposed, and r²SCAN+rVV10, optB88-vdW and RPBE are single points on those structures. optB88-vdW is close kin to rev-vdW-DF2, so their agreement shows little. RPBE has no dispersion, so it binds large fragments too weakly, to the slab and to each other. A star marks what is adsorbed. Energies are electronic, with no zero-point energy unless they say so. PET-MAD ran with D3 dispersion. The slab is Rh64, with its lowest 32 atoms held, in a cell of 1.01 nm² by 22.5 Å, with a dipole correction. Its k-mesh is 2×2 shifted for structures and 3×3 shifted for energies, which are extrapolated from a Gaussian smearing of 0.2 eV. Each energy had a search for lower electronic states. rev-vdW-DF2's also tested for a magnet, and the other methods have spin only where it found one. In a bond or a structure the slab's atoms are marked (s) and the layer's (l), and z is from the slab's highest atom under the layer alone. Atoms count as bonded within 1.22 times the sum of their covalent radii plus 0.1 Å, and hollows of different stacking aren't told apart. Wavenumbers are with the slab held still, so by the reduced mass the stretch of a bond to one of its atoms is too low, by up to about half where that atom is much the lighter. The layer is held still too, so the stretch of a heavy atom's bond to one of its light atoms can be several times too low. The layer's copies are spectators, and whatever the equation names is added to them. Every structure has that same count, which stay whole on the slab but are arranged anew, and its energy is taken against the layer alone, as its own search arranged it, which needn't be the lowest way. What is added can squeeze the spectators into the rest of a small cell, which can cost more than on a wide face at this coverage. Only a metal atom that is added, bare or in a complex, may bond to spectators, and not if one of its ligands is their like. Any other bond to one counts as another species, and so as another step. Whether such a layer would form, or last at a process's temperature, isn't tested here.", "the_layer_alone_in_rev-vdW-DF2": {"copies_by_their_bonds": {"C to 1 Rh (×3)": 3}}, "known_errors": ["Against 9 binding energies of H, O and small molecules on Ru, Rh and Ir, derived from measurements, the mean absolute error was 0.33 eV (29% of the mean size) in rev-vdW-DF2, 0.49 (43%) in r²SCAN+rVV10, 0.33 (29%) in optB88-vdW and 0.29 (25%) in RPBE. In rev-vdW-DF2, all of them were too strong. RPBE's error is mostly that of NH₃ and two alkanes, which it binds too weakly or not at all. In rev-vdW-DF2, 7 differences between them of over 0.2 eV (0.61 on average) were 25% off, and 100% had the right sign. So rev-vdW-DF2 missed our pass mark (0.2 eV and 25%, with differences under 50% off and 85% right in sign). Trends between faces are barely tested. No measured case had a halogen, a precursor or a large ligand, or was on Mo or a compound.", "That check is of clean faces. Among spectators only two values were checked, water's binding among O on Ru and CO's barrier to burning among O on Rh (with 0.44 of a layer, against the measured 0.5), and the mean absolute error was 0.18 eV (20% of the mean size) in rev-vdW-DF2, 0.33 (37%) in r²SCAN+rVV10, 0.18 (21%) in optB88-vdW and 0.27 (30%) in RPBE. These are too few for a pass.", "A lower arrangement may exist. A fragment that is no step's reactant has seldom had such a start.", "Of 161 random states and tops on covered faces, a search twice as long from another seed found one lower by over 0.1 eV for 29 (18%), by 1.12 eV at most, and only a higher one for 25. It found one for 1 of the 2 that had none.", "In 14 random cases with no spin in the narrower cells, VASP's r²SCAN+rVV10 gave the saddles' heights over their two ends within 0.008 eV of this program's on average (1.0% of their mean size), and 0.04 eV at worst."], "search": "The learned potential PET-MAD relaxed 72 starts, and then 32 changes to the lowest. Some were set aside, as it bonded to a spectator (2 starts). Another learned potential relaxed the lowest again. DFT relaxed 5 of the proposed structures.", "reaction": "I(g) → I*", "its_energy_eV": {"covered": {"rev-vdW-DF2": -3.29, "r²SCAN+rVV10": -3.54, "optB88-vdW": -3.23, "RPBE": -2.26, "range": "1.28 eV, 42% of their mean size (0.31 eV without RPBE)", "signs": "agree"}, "clean": {"rev-vdW-DF2": -3.4, "r²SCAN+rVV10": -3.62, "optB88-vdW": -3.31, "RPBE": -2.64}}, "rise_from_the_clean_face_eV": {"rev-vdW-DF2": 0.1, "r²SCAN+rVV10": 0.08, "optB88-vdW": 0.09, "RPBE": 0.39, "range": "0.31 eV, 188% of their mean size (0.02 eV without RPBE)", "signs": "agree"}, "in_rev-vdW-DF2": {"bonded": "I to 3 Rh", "bonded_on_the_clean_face": "I to 3 Rh", "bonds_to_the_slab_Å": {"I1–Rh(s)": [2.67, 2.72, 2.72]}, "bader_charge_e": -0.12, "work_function_eV": {"the_layer_alone": 4.13, "with_it": 4.18}, "wavenumbers_cm-1": "56 66 116", "to_the_nearest_spectators_Å": ["I1–H(l) 3.20", "I1–H(l) 3.22", "I1–H(l) 3.49"], "structure_Å": "I1 0.00 0.00 2.02; Rh(s) -1.35 -0.84 -0.18; Rh(s) 1.39 -0.86 -0.16; Rh(s) 0.02 1.52 -0.17; H(l) -0.94 -3.06 2.16; H(l) 2.10 -2.40 2.51; H(l) 3.38 -0.75 2.42"}, "run_times": ["a search for a fragment's layers with the learned potential PET-MAD (136 atoms): 3,012 s on 16 vCPUs (AMD EPYC).", "anneals by molecular dynamics, and relaxations with a learned potential, and not DFT (88 atoms): 107 s on one shared H100.", "relaxations with a learned potential, and not DFT, 2 runs (88 to 89 atoms): 1 s each on one shared H100.", "rev-vdW-DF2 relaxation of a slab in our DFT code, 10 runs (88 to 89 atoms): 83 to 217 s each on 16 vCPUs (AMD EPYC, Intel Xeon).", "rev-vdW-DF2 single point on a slab in our DFT code, with a search for lower electronic states, 4 runs (88 to 89 atoms): 24 to 424 s each on 16 vCPUs (AMD EPYC, Intel Xeon).", "a search for a fragment's poses with the learned potential PET-MAD (65 atoms): 43 s on 16 vCPUs (AMD EPYC).", "a search for a fragment's poses among spectators with the learned potential PET-MAD (89 atoms): 172 s on 16 vCPUs (AMD EPYC).", "r²SCAN+rVV10 single point on a slab in our DFT code, with a search for lower electronic states, 2 runs (88 to 89 atoms): 127 to 158 s each on 16 vCPUs (AMD EPYC).", "optB88-vdW single point on a slab in our DFT code, with a search for lower electronic states, 2 runs (88 to 89 atoms): 70 to 74 s each on 16 vCPUs (AMD EPYC).", "RPBE single point on a slab in our DFT code, with a search for lower electronic states, 2 runs (88 to 89 atoms): 41 to 152 s each on 16 vCPUs (AMD EPYC, Intel Xeon).", "rev-vdW-DF2 force constants of an adsorbate by finite differences in our DFT code (89 atoms): 281 s on 16 vCPUs (Intel Xeon)."]}